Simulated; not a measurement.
{"material": "a (001) superlattice of rutile TiO₂ and SnO₂, with 2 and 2 planes of cations in turn, stress-free", "wanted": "its permittivity, soft modes and gap, as a capacitor's dielectric", "series": ["a (hkl) superlattice of rutile TiO₂ and SnO₂, with 2 and 2 planes of cations in turn, stress-free: the layers' plane changes", "a (001) superlattice of rutile TiO₂ and SnO₂, stress-free: the number of planes of each changes", "a (001) superlattice of rutile TiO₂ and another oxide, with 2 and 2 planes of cations in turn, stress-free: that oxide changes"], "method": "Plane-wave PAW DFT in VASP 6.6.1 (a patched build, r10), at 0 K and without spin, in a neutral periodic cell, Ti₄Sn₄O₁₆. It has a cutoff of 600 eV, mostly the GW potentials, a correction for Pulay stress, and 16 k-points, moved a quarter of a step off Γ. The learned potential PET-MAD searched for distortions from 34 shaken starts, and PBEsol relaxed its lowest minimum. Each functional relaxed the atoms and the lattice itself, and went on downhill wherever a vibration at Γ was unstable, alone or with a strain, whose stiffness was taken from the learned potential. So only distortions with this cell's period were tried. Force constants are by central differences: along all 69 directions in PBEsol, and along the soft and polar ones (11 in r²SCAN+rVV10 and 11 in the LDA) in the others, with PBEsol's between the rest. Optical permittivities and Born charges are by perturbation theory, which VASP doesn't have for meta-GGAs. So each permittivity that is labelled r²SCAN+rVV10 has that functional's structure and forces, but PBEsol's optical part and Born charges on that structure. For fields of 1 MV/cm, the atoms are relaxed at fixed strain under the field's forces on their zero-field Born charges, with the symmetry that the field leaves. Gaps are on a finer mesh through Γ. A hybrid's is for the r²SCAN+rVV10 structure, as PBEsol's gap there plus the hybrid's change from it on a coarse mesh. The dielectric-dependent hybrid is PBE0 with its share of exact exchange set to 1 over PBEsol's mean optical permittivity there.", "definitions": "Permittivities are relative and at fixed strain, for one domain with classical ions at 0 K, and have no part from moving walls, hopping defects or carriers. a, b and c are the conventional axes of the ideal rutile structure, as this cell deforms them. Where it shears them, values along a, b and c are along the three perpendicular directions that lie nearest to them. A mean is a third of the trace. A numerical range is for every force constant being 0.1 eV/Å² stiffer or softer, and a permittivity is given as over a value where a direction that carries a dipole is too flat to resolve. The permittivity between two fields is the change in electric displacement over the change in field, each applied to the relaxed cell. An axis's soft mode is the lowest transverse vibration that gives at least a tenth of the ions' permittivity along it, or else the one that gives most. Where several give about a tenth, a slight change in the forces can change which that is. A negative frequency is an imaginary one. A polar distortion is one that allows a polarisation which the ions on their ideal sites wouldn't, and may be only a dopant's off-centring. Shifts are from the nearest ideal sites, less the anions' mean shift. Their polarisation has no part from the electrons, and includes that of the atoms that move around a dopant or vacancy, which isn't ferroelectricity. Space groups hold within 0.012 Å, and coordinations are Hoppe's effective ones. A cell's framework is the bonds of the cations on Ti's sites, up to 1.3 times each one's mean length. The cell counts as its phase while it keeps most of the ideal framework's bonds, gains few others, and keeps roughly its shape, so it may be tilted, distorted, or rebuilt around a dopant.", "known_errors": ["Against measurements, where the first method is judged by marks that were set beforehand. In these checks alone, a cell with any polar distortion counts as having a 1/ε of 0, since none of the measured crystals is ferroelectric.", "1/ε of rutile, anatase, SnO₂ and GeO₂ at room temperature, in r²SCAN+rVV10, PBEsol and the LDA: 7 values are off by a mean 27%, 31% and 21%, or with signs −23%, −31% and −19% (mark 20%). That misses.", "1/ε of rutile, titanates and BaZrO₃ under 50 K, in r²SCAN+rVV10, PBEsol and the LDA: 6 values are off by a mean 32%, 49% and 31%, or with signs −27%, −49% and −2.7% (mark 20%). That misses.", "1/ε between undoped oxides or their axes, in r²SCAN+rVV10, PBEsol and the LDA: 20 changes are off by 23%, 24% and 26% of their mean size (mark 50%); the sign is right in 20, 20 and 20 of 20 (mark 80%). That passes. Scored again afterwards, with each polar cell's own permittivity: 20 changes are off by 24%, 26% and 26% of their mean size; the sign is right in 20, 19 and 20 of 20.", "SrTiO₃'s permittivity between ±1 MV/cm at room temperature, from a fit that is probably extrapolated, and which of two directions in rutile a field lowers more, in r²SCAN+rVV10, PBEsol and the LDA: 1 value is off by 39%, 54% and 17%, or with signs 39%, 54% and 17% (mark 30%); the sign is right in 1, 1 and 1 of 1 (mark 100%). That misses.", "Undoped oxides' soft modes at room temperature, in r²SCAN+rVV10, PBEsol and the LDA: 11 values are off by a mean 17%, 27% and 15%, or with signs −14%, −27% and −9% (mark 15%). That misses.", "Undoped oxides' lattice constants at room temperature, in r²SCAN+rVV10, PBEsol and the LDA: 12 values are off by a mean 0.2%, 0.3% and 1.2%, or with signs −0.2%, −0.3% and −1.2% (mark 0.5%). That passes.", "Undoped oxides' optical permittivity, which for the first method is PBEsol's on its structure, in r²SCAN+rVV10, PBEsol and the LDA: 7 values are off by a mean 15%, 16% and 15%, or with signs 15%, 16% and 15% (mark 10%). That misses.", "Undoped oxides' gaps, mostly optical ones, in HSE06, the dielectric-dependent hybrid, r²SCAN+rVV10, PBEsol and the LDA: 18 values are off by a mean 8%, 6%, 29%, 42% and 40%, or with signs −2.6%, 3.0%, −29%, −42% and −40% (mark 10%); 11 changes are off by 38%, 20%, 38%, 48% and 43% of their mean size (mark 50%); the sign is right in 10, 11, 10, 9 and 10 of 11 (mark 80%). That passes.", "No superlattice has a check against measurements.", "Undoped rutile TiO₂ is much too soft here. Its permittivity in r²SCAN+rVV10 is about 270 along a and 440 along c, against a measured 90 and 167 at room temperature, and 115 and 251 at 4 K (Samara and Peercy). So it probably turns polar too readily with strain or dopants. In PBEsol even the stress-free crystal distorts, by its vibration at (½, ½, ¼), which the real one doesn't.", "A ferroelectric cell's permittivity is that of one frozen domain. So a dopant or strain that makes it more polar can lower it here, and yet raise it at room temperature, by bringing the Curie point nearer. No such permittivity has a check against measurements.", "A finer k-mesh moved a soft mode's force constant by up to 0.1 eV/Å² in rutile, anatase and SrTiO₃, which is about 3% of a permittivity of 100, and 30% of one of 1,000. Equivalent axes can differ by as much. Four cases were repeated whole on finer meshes, which moved their gaps by under 1%.", "In the first 63 repeats in Quantum ESPRESSO, with other potentials, PBEsol's 1/ε differed by a median 3%. Soft crystals differed more: KTaO₃'s permittivity was about 330 here and 2,500 there, and BaO's 109 and 75.", "The learned potential slightly favours polar forms. Of the first 135 cells that were searched again from another seed, two ended lower, by 1 and 4 meV per formula unit. "], "static_permittivity_normal_to_the_layers": {"r²SCAN+rVV10": 25.1, "PBEsol": 26.4, "LDA": 24.8}, "static_permittivity_along_a_b_c": {"r²SCAN+rVV10": [87.2, 87.2, 25.1], "PBEsol": [109, 109, 26.4], "LDA": [70.8, 70.8, 24.8]}, "mean_static_permittivity": {"r²SCAN+rVV10": 66.5, "PBEsol": 81.2, "LDA": 55.4}, "optical_permittivity_along_a_b_c": {"PBEsol on the r²SCAN+rVV10 structure": [5.8, 5.8, 6.37], "PBEsol": [5.79, 5.79, 6.39], "LDA": [5.76, 5.76, 6.31]}, "normal to the layers": {"static_permittivity's_numerical_range": {"r²SCAN+rVV10": [24.9, 25.2], "PBEsol": [26.2, 26.5], "LDA": [24.7, 24.9]}, "permittivity_between_fields_of_±1_MV_per_cm": {"r²SCAN+rVV10": 25.0, "PBEsol": 26.3, "LDA": 24.8}, "polarisation_gained_in_each_field_uC_per_cm2": {"r²SCAN+rVV10": [2.13, 2.13], "PBEsol": [2.24, 2.24], "LDA": [2.1, 2.1]}, "energy_stored_in_each_field_J_per_cm3": {"r²SCAN+rVV10": [1.06, 1.06], "PBEsol": [1.12, 1.12], "LDA": [1.05, 1.05]}}, "soft_mode_along_a_b_c_per_cm": {"r²SCAN+rVV10": [99, 99, 354], "PBEsol": [85, 85, 339], "LDA": [102, 102, 348]}, "its_share_of_the_ions'_permittivity": {"r²SCAN+rVV10": [0.6, 0.6, 0.54], "PBEsol": [0.66, 0.66, 0.45], "LDA": [0.46, 0.46, 0.27]}, "the_cell's_lowest_and_highest_optical_vibration_per_cm": {"PBEsol": [44, 763]}, "gap_eV": {"r²SCAN+rVV10": 2.22, "PBEsol": 1.74, "LDA": 1.72, "HSE06": 3.52, "dielectric-dependent hybrid": 3.43}, "dielectric-dependent_hybrid's_share_of_exact_exchange": 0.167, "space_group": {"r²SCAN+rVV10": "P-42_1m", "PBEsol": "P-42_1m", "LDA": "P-42_1m"}, "a_b_c_A": {"r²SCAN+rVV10": [4.66, 4.66, 3.093], "PBEsol": [4.673, 4.673, 3.095], "LDA": [4.632, 4.632, 3.074]}, "angles_deg": {"r²SCAN+rVV10": [90.0, 90.0, 90.0], "PBEsol": [90.0, 90.0, 90.0], "LDA": [90.0, 90.0, 90.0]}, "volume_per_formula_unit_A3": {"r²SCAN+rVV10": 33.57, "PBEsol": 33.79, "LDA": 32.98}, "mean_polar_shift_of_Ti_along_a_b_c_A": {"r²SCAN+rVV10": [0.0, 0.0, 0.0], "PBEsol": [0.0, 0.0, 0.0], "LDA": [0.0, 0.0, 0.0]}, "what_explains_them_in_r²SCAN+rVV10": {"by_element": {"Ti": {"mean_bond_A": 1.964, "shortest_bond_A": 1.935, "coordination": 6.0, "largest_shift_A": 0.05, "mean_PBEsol_born_charge_along_a_b_c_e": [6.37, 6.37, 6.29]}, "Sn": {"mean_bond_A": 2.056, "shortest_bond_A": 2.035, "coordination": 6.0, "largest_shift_A": 0.02, "mean_PBEsol_born_charge_along_a_b_c_e": [4.17, 4.17, 5.41]}, "O": {"largest_shift_A": 0.08, "mean_PBEsol_born_charge_along_a_b_c_e": [-2.64, -2.64, -2.93]}}, "framework's_bonds": {"ideal": 48, "lost": 0, "new": 0}, "valence_edge": {"over_the_mean_potential_at_the_oxygen_cores_eV": 122.69, "elements'_shares": {"O": 1.0}}, "conduction_edge": {"over_the_mean_potential_at_the_oxygen_cores_eV": 124.91, "elements'_shares": {"Ti": 0.87, "Sn": 0.1}}}, "changes": {"from": "rutile TiO₂, stress-free", "1000 over the mean static permittivity": {"r²SCAN+rVV10": 11.9, "PBEsol": 10.2, "LDA": 13.9, "methods_agree_on_the_sign": "yes"}, "the gap, in eV": {"r²SCAN+rVV10": 0.01, "PBEsol": -0.13, "LDA": -0.12, "HSE06": 0.12, "dielectric-dependent hybrid": 0.43, "methods_agree_on_the_sign": "no"}}, "wholly_in_r²SCAN+rVV10": {"no_result": "The runs in finite fields, for r²SCAN+rVV10's own optical permittivity and Born charges, hadn't converged, since those charges were far from adding up to zero."}, "r²SCAN+rVV10_structure": {"cell_A": [[4.66, 4.66, 0.0], [4.66, -4.66, 0.0], [-4.66, 0.0, -6.185]], "fractional_positions": {"Ti": "0.3790 0.8790 0.7579; 0.8790 0.3790 0.7579; 0.9960 0.9960 0.9921; 0.4960 0.4960 0.9921", "Sn": "0.1234 0.6234 0.2468; 0.2516 0.2516 0.5032; 0.6234 0.1234 0.2468; 0.7516 0.7516 0.5032", "O": "0.3813 0.1818 0.7625; 0.3813 0.5807 0.7625; 0.0640 0.7553 0.5105; 0.4465 0.7553 0.5105; 0.1197 0.3110 0.2395; 0.1197 0.9285 0.2395; 0.1932 0.4937 0.9875; 0.8813 0.0807 0.7625; 0.8813 0.6818 0.7625; 0.5640 0.2553 0.5105; 0.9465 0.2553 0.5105; 0.6197 0.4285 0.2395; 0.2943 0.9937 0.9875; 0.6932 0.9937 0.9875; 0.6197 0.8110 0.2395; 0.7943 0.4937 0.9875"}}, "run_times": ["a search with the learned potential PET-MAD, 3 runs (24 atoms): 56 to 82 s each on 16 vCPUs (AMD EPYC).", "PBEsol relaxation in VASP, 8 runs (24 atoms): 154 to 585 s each on 16 vCPUs (AMD EPYC, Intel Xeon).", "PBEsol forces on displaced atoms in VASP, 11 runs (24 atoms): 512 to 931 s each on 16 vCPUs (AMD EPYC, Intel Xeon).", "r²SCAN+rVV10 relaxation in VASP, 4 runs (24 atoms): 811 to 1,492 s each on 16 vCPUs (AMD EPYC).", "PBEsol permittivity and Born charges by perturbation theory in VASP, 4 runs (24 atoms): 1,226 to 1,866 s each on 16 vCPUs (AMD EPYC).", "r²SCAN+rVV10 forces on displaced atoms in VASP, 6 runs (24 atoms): 703 to 854 s each on 16 vCPUs (Intel Xeon).", "r²SCAN+rVV10 relaxation under constant forces in VASP (24 atoms): 1,108 s on 16 vCPUs (AMD EPYC).", "r²SCAN+rVV10 levels on a fine mesh in VASP (24 atoms): 399 s on 16 vCPUs (Intel Xeon).", "PBEsol relaxation under constant forces in VASP (24 atoms): 194 s on 16 vCPUs (Intel Xeon).", "PBEsol levels on a fine mesh in VASP, 4 runs (24 atoms): 184 to 295 s each on 16 vCPUs (AMD EPYC, Intel Xeon).", "LDA relaxation in VASP, 3 runs (24 atoms): 264 to 877 s each on 16 vCPUs (AMD EPYC).", "LDA forces on displaced atoms in VASP, 3 runs (24 atoms): 286 to 666 s each on 16 vCPUs (AMD EPYC, Intel Xeon).", "LDA permittivity and Born charges by perturbation theory in VASP (24 atoms): 1,271 s on 16 vCPUs (Intel Xeon).", "LDA relaxation under constant forces in VASP (24 atoms): 261 s on 16 vCPUs (AMD EPYC).", "LDA levels on a fine mesh in VASP (24 atoms): 398 s on 16 vCPUs (AMD EPYC).", "HSE06 single point in VASP, 3 runs (24 atoms): 610 to 667 s each on 32 vCPUs (AMD EPYC, Intel Xeon).", "dielectric-dependent hybrid single point in VASP (24 atoms): 689 s on 32 vCPUs (Intel Xeon).", "r²SCAN+rVV10 permittivity and Born charges in finite fields in VASP (24 atoms): 2,180 s on 32 vCPUs (AMD EPYC)."]}